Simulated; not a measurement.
{"formula": "Ba2SiAsP", "space_group": "Pmmn", "property": "orbital make-up of the electronic states", "method": {"name": "r²SCAN+rVV10, with Löwdin's projections of the states", "program": "our DFT code", "known_error": "In our tests on 61 crystals, our DFT code and VASP agreed within 0.05 eV on a centre and 1 point on a share nine times in ten, but another choice of orbitals often changes a share by 10 to 60% of itself, and typically moves a centre by 0.1 eV, or by 0.3 for an early metal's d and 0.7 for a metal's p."}, "notes": ["Our DFT code projects the states on free atoms' orbitals, made orthogonal by Löwdin's method, and our own script averages over energy, so counts and shares are approximate.", "A shell's centre is the mean energy of the middle 80% of its filled states, over all its element's atoms, and its marks are the means around their 10% and 90% points. Its count includes its share of the bonds, so a formally empty shell has one too.", "Energies are from the Fermi level, and states are counted down to −17 eV. A shell may have gaps between its marks, so its centre is a mean and needn't be a level. Weight in a distant band can pull a mark far out, and the centre too.", "Densities of states are of both spins, and are converged to about 5%, except beside narrow peaks and in dips. Those at the Fermi level are averaged over about 0.1 eV, so beside a steep edge they take in its tail.", "The rest of the states lies in shells that aren't named, such as most elements' outer s, or in no orbital, as between the atoms. Most metals' empty p shells aren't projected on, so their neighbours' counts and shares take in part of that weight.", "The empty d shell of Ba is projected on for the shares, and not for the counts.", "The d shell of Ba is wide enough to take in part of the neighbours' states, so its weight at the Fermi level can be too high.", "These states are calculated without spin–orbit coupling, which would split Ba 5p."], "structure": {"origin_choice": 2, "cell": {"a": 4.356, "b": 8.817, "c": 7.712}, "sites": [["Ba", "4e", 0.25, 0.0115, 0.2451], ["Si", "2a", 0.25, 0.25, 0.5892], ["As", "2a", 0.25, 0.25, 0.8911], ["P", "2b", 0.25, 0.75, 0.5367]], "relaxed_in": "r²SCAN+rVV10", "starting_structure": "a calculated one from the Alexandria database"}, "values": {"filled_shells": {"Ba 5p": {"electrons_per_atom": 6.0, "centre_eV": -13.76, "lower_mark_eV": -14.2, "upper_mark_eV": -12.8}, "Si 3p": {"electrons_per_atom": 3.0, "centre_eV": null, "lower_mark_eV": null, "upper_mark_eV": -0.7}, "As 4s": {"electrons_per_atom": 1.7, "centre_eV": -10.41, "lower_mark_eV": -12.5, "upper_mark_eV": -6.4}, "As 4p": {"electrons_per_atom": 4.5, "centre_eV": -2.27, "lower_mark_eV": -5.3, "upper_mark_eV": -1.0}, "P 3p": {"electrons_per_atom": 4.2, "centre_eV": -3.14, "lower_mark_eV": -7.0, "upper_mark_eV": -1.4}}, "states_at_the_fermi_level_per_eV_per_atom": 0.22, "mean_states_per_eV_per_atom_in_ranges_from_the_fermi_level": {"−1.5 to 0 eV": 0.36, "−0.3 to 0 eV": 0.19, "0 to 0.3 eV": 0.25, "0 to 1.5 eV": 0.38}, "shares_at_the_fermi_level_percent": {"Ba 5d": 34, "Si 3p": 24, "P 3p": 17, "As 4p": 12, "the rest": 13}, "states_at_the_fermi_level_per_eV_per_atom_of_its_element": {"Ba 5d": 0.19, "Si 3p": 0.27, "As 4s": 0.002, "As 4p": 0.13, "P 3p": 0.19}}, "ground_state": {"method": "r²SCAN+rVV10", "program": "our DFT code", "energy_above_hull_meV_per_atom": 129, "magnetic_order": "none"}, "notes_on_the_results": {"notes": ["Part of Si 3p lies far down, among the s bands, which pull its lower mark down to −11.4 eV, and can pull its centre too, which comes out at −4.02 eV, so neither is given as a value.", "Within 1.5 eV of the Fermi level the density of states, per eV and atom and averaged over about 0.1 eV, is highest (0.57) at +1.40 eV. Within 1.5 eV of the Fermi level it is lowest (0.18) at −0.20 eV."]}, "run_times": {"this_property": ["Our DFT code, r²SCAN+rVV10 single point with density of states, 2 runs (10 atoms, 160 k-points, 1,080-point k-mesh for the density of states): 52 to 56 s each on 16 vCPUs (Intel Xeon).", "Of these, the runs added for the analysis of the shells (methods run: r²SCAN+rVV10) used 14 vCPU-minutes.", "Of these, the runs added for the analysis of the Fermi level (methods run: r²SCAN+rVV10) used 15 vCPU-minutes.", "A calculation may also rest on runs that weren't added for it."]}}